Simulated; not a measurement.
{"material": "Fm-3m Cu(100) on Fd-3m ZrMo₂(100)", "family": "joints between two conductors", "design": {"substrate": "ZrMo2", "film": "Cu", "fit": 1}, "method": "One abrupt interface between two stoichiometric slabs in vacuum, at 0 K, with the film strained to the substrate. Indices are on the axes of each space group's standard setting. Each crystal was relaxed beforehand in r²SCAN+rVV10 in VASP. The learned potential PET-MAD ranked its faces and endings, and with D3 chose the arrangement, and but for magnetic metals and some other magnets set the film's thinning and inner displacements and each slab's far face, which DFT holds as they are. r²SCAN+rVV10 in our DFT code (PAW, 480 eV, dipole correction) relaxed up to 6 Å on each side of the interface, and the same atoms of each slab alone, for up to three pairs of endings. The values are those of the pair with the highest work of separation less the cost of its two cuts, which is the potential's less what the bare slabs gain in DFT.", "check_against_measurements": {"summary": "The works were compared with published values for 30 pairs. The 6 pairs of solid elements, whose values rest on estimated surface energies, were 0.27 J/m² off (root mean square), but the 24 of a metal on a carbide, nitride or boride, mostly measured as liquid drops and then raised by 28% (the median by which the solid metals' calculated surface energies exceed their liquids' measured surface tensions), were 1.3 J/m² too high on average, and their differences hardly beat predicting none (1.15 against 1.26 J/m²). The work functions of 41 faces, nearly all of elements, were 0.31 eV off, and 0.11 eV too low on average. Works between other compounds, and the distance, are unchecked. About a fifth of the library was added after this comparison: most of its magnets, ordered alloys and semimetals, every crystal of over 24 atoms, and those with Pr, Nd or a noble gas.", "properties": {"work of separation": {"bar": "missed, with an error in a change of 1.18 J/m², against a bar of 0.45 and 1.44 for predicting no change", "least_change_taken_as_resolved": "1.45 J/m²"}, "contact potential": {"bar": "missed, with an error in a change of 0.41 eV, against a bar of 0.30 and 0.82 for predicting no change", "least_change_taken_as_resolved": "0.45 eV"}}}, "warnings": ["Nothing tests how far the two crystals would react in time, or whether this interface could be grown. Other faces, endings or oxygen contents can give very different values."], "caution": "Some of these results are doubtful; see the notes after them.", "substrate": {"formula": "ZrMo2", "space_group": "Fd-3m", "lattice_lengths_A": [7.587, 7.587, 7.587], "face": "(100)", "cells_in_the_ending": 1, "outer_planes_before_relaxing": "Mo₂, Zr at 0.9 Å, Mo₂ at 1.9 Å, Zr at 2.8 Å", "on_the_relaxed_bare_face": "each element's outermost atom lies at a depth of 0.0 Å for Mo and 0.8 Å for Zr", "bare_work_function_eV": 3.93}, "film": {"formula": "Cu", "space_group": "Fm-3m", "lattice_lengths_A": [3.569, 3.569, 3.569], "face": "(100)", "cells_in_the_ending": 1, "outer_planes_before_relaxing": "Cu, Cu at 1.8 Å", "note": "The lattice lengths are the unstrained crystal's, and the bare levels the strained film's.", "bare_work_function_eV": 4.56}, "fit": "9 cells of Cu(100) on 2 of ZrMo₂(100), with [01-1] along [001], in 57.6 Å² and 105 atoms; the film is strained by +0.2% and +0.2% in the plane and −0.2% along its normal", "values": {"work_of_separation_J_per_m2": 3.5, "shortest_distance_across_A": 2.49, "contact_potential_eV": 0.63}, "standard_errors": {}, "definitions": {"work_of_separation_J_per_m2": "The energy to part the interface into two relaxed slabs, with the film still strained.", "shortest_distance_across_A": "The shortest distance between an atom of the substrate and one of the film.", "contact_potential_eV": "The film's work function less the substrate's, on the bare faces that join."}, "search": ["the learned potential PET-MAD, with D3's dispersion, relaxed 32 placings of 2 pairs of endings, and has a work of separation of 3.63 J/m² for this one", "ZrMo₂ ends, before relaxing and in one cell of its face, in Mo₂, Zr at 0.9 Å, Mo₂ at 1.9 Å, Zr at 2.8 Å"], "other_endings": ["in the same DFT with ZrMo₂ ending in Zr, Mo₂ at 0.9 Å, Zr at 1.9 Å, Mo₂ at 2.8 Å, which ranks 0.14 J/m² behind: contact potential +1.04 eV and work of separation 3.36 J/m², with a bare work function of 3.52 eV for ZrMo₂ and Cu–Zr nearest across (its joined cell's furthest atom, of Cu, moved 0.44 Å)"], "bonding": "shortest distance across 2.49 Å (Cu–Mo, the film's atom first); contacts within 1.17 times their covalent radii and 0.7 Å of both atoms' shortest: Cu–Mo 31.3 per nm² at 2.49–2.97 Å, Cu–Zr 13.9 per nm² at 2.81–3.09 Å", "structure": {"cell_A": [[5.365, 5.365, 0.0], [-5.365, 5.365, 0.0], [0.0, 0.0, 38.4]], "symbols": "Zr Mo Mo Zr Mo Mo Zr Mo Mo Zr Mo Mo Zr Mo Mo Zr Mo Mo Zr Mo Mo Zr Mo Mo Zr Mo Mo Zr Mo Mo Zr Mo Mo Zr Mo Mo Zr Mo Mo Zr Mo Mo Cu Cu Cu Cu Cu Cu Cu Cu Cu Cu Cu Cu Cu Cu Cu Cu Cu Cu Cu Cu Cu Cu Cu Cu Cu Cu Cu Cu Cu Cu Cu Cu Cu Cu Cu Cu Cu Cu Cu Cu Cu Cu Cu Cu Cu Cu Cu Cu Cu Cu Cu Cu Cu Cu Cu Cu Cu Cu Cu Cu Cu Cu Cu", "substrate_atoms": 42, "positions_from_the_learned_potential_A": [[0.04, 2.69, 7.04], [-2.68, 6.61, 7.81], [2.7, 4.12, 7.81], [-5.35, 5.36, 8.69], [1.35, 2.68, 9.62], [-1.33, 8.05, 9.61], [-2.68, 5.37, 10.55], [0.0, 4.03, 11.48], [0.0, 1.33, 11.48], [2.68, 2.68, 12.43], [-1.34, 5.36, 13.38], [-4.02, 5.36, 13.38], [-0.01, 2.69, 14.31], [-2.69, 6.7, 15.27], [2.68, 4.03, 15.27], [5.36, 5.37, 16.17], [1.34, 2.69, 17.14], [-1.35, 8.05, 17.14], [-2.69, 5.5, 18.14], [-0.19, 4.16, 18.89], [-0.19, 1.22, 18.88], [0.04, 8.05, 7.04], [2.69, 6.61, 7.81], [-2.66, 4.12, 7.81], [0.01, 5.36, 8.69], [1.35, 8.05, 9.62], [-1.33, 2.68, 9.61], [2.69, 5.37, 10.55], [0.0, 9.39, 11.48], [0.0, 6.7, 11.48], [2.68, 8.05, 12.43], [4.02, 5.36, 13.38], [1.34, 5.36, 13.38], [-0.0, 8.05, 14.31], [2.68, 6.71, 15.3], [-2.69, 4.02, 15.3], [-0.01, 5.37, 16.17], [1.34, 8.05, 17.15], [-1.35, 2.69, 17.15], [2.68, 5.24, 18.14], [0.17, 9.51, 18.88], [0.17, 6.59, 18.89], [-2.69, 4.49, 31.36], [-0.91, 4.49, 29.65], [-2.69, 4.49, 27.88], [-0.9, 4.49, 26.13], [-2.69, 4.43, 24.4], [-0.85, 4.47, 22.56], [-2.69, 4.06, 20.59], [-0.91, 6.27, 31.36], [0.88, 6.28, 29.65], [-0.9, 6.28, 27.88], [0.88, 6.28, 26.13], [-0.89, 6.27, 24.37], [0.83, 6.29, 22.57], [-1.33, 6.16, 20.84], [0.88, 8.06, 31.36], [-2.69, 2.7, 29.65], [0.88, 8.07, 27.88], [-2.69, 2.7, 26.13], [0.84, 8.06, 24.34], [-2.69, 2.7, 22.63], [0.63, 8.07, 20.96], [-0.91, 2.7, 31.36], [0.88, 2.7, 29.65], [-0.9, 2.7, 27.88], [0.88, 2.7, 26.13], [-0.86, 2.7, 24.34], [1.1, 2.7, 22.55], [-0.65, 2.69, 20.96], [0.88, 4.49, 31.36], [2.67, 4.49, 29.65], [0.88, 4.49, 27.88], [2.67, 4.49, 26.13], [0.87, 4.49, 24.38], [2.67, 4.59, 22.77], [1.3, 4.61, 20.84], [2.67, 6.27, 31.36], [-0.91, 0.91, 29.65], [2.67, 6.28, 27.88], [-0.9, 0.91, 26.13], [2.67, 6.33, 24.4], [-0.86, 0.93, 22.58], [2.66, 6.71, 20.57], [0.88, 0.91, 31.36], [-2.69, 6.28, 29.65], [0.88, 0.91, 27.88], [-2.69, 6.28, 26.13], [0.87, 0.91, 24.38], [-2.7, 6.18, 22.77], [-4.07, 6.14, 20.84], [2.67, 2.7, 31.36], [-0.91, 8.06, 29.65], [2.67, 2.7, 27.88], [-0.9, 8.06, 26.13], [2.67, 2.7, 24.43], [-1.12, 8.06, 22.55], [2.67, 2.7, 19.61], [4.46, 4.49, 31.36], [-4.48, 4.49, 29.65], [4.46, 4.49, 27.88], [-4.48, 4.49, 26.13], [4.48, 4.49, 24.38], [0.84, 9.83, 22.57], [4.05, 4.63, 20.84]], "relaxed_positions_A": [[0.04, 2.69, 7.04], [-2.68, 6.61, 7.81], [2.7, 4.12, 7.81], [-5.35, 5.36, 8.69], [1.35, 2.68, 9.62], [-1.33, 8.05, 9.61], [-2.68, 5.37, 10.55], [0.0, 4.03, 11.48], [0.0, 1.33, 11.48], [2.68, 2.68, 12.43], [-1.34, 5.36, 13.38], [-4.02, 5.36, 13.38], [-0.01, 2.68, 14.32], [-2.68, 6.7, 15.26], [2.68, 4.03, 15.26], [5.36, 5.37, 16.19], [1.35, 2.69, 17.18], [-1.36, 8.05, 17.18], [-2.69, 5.52, 18.14], [-0.2, 4.17, 18.94], [-0.2, 1.2, 18.94], [0.04, 8.05, 7.04], [2.69, 6.61, 7.81], [-2.66, 4.12, 7.81], [0.01, 5.36, 8.69], [1.35, 8.05, 9.62], [-1.33, 2.68, 9.61], [2.69, 5.37, 10.55], [0.0, 9.39, 11.48], [0.0, 6.7, 11.48], [2.68, 8.05, 12.43], [4.02, 5.36, 13.38], [1.34, 5.36, 13.38], [0.01, 8.05, 14.32], [2.68, 6.72, 15.29], [-2.68, 4.01, 15.29], [-0.0, 5.37, 16.19], [1.34, 8.05, 17.21], [-1.35, 2.69, 17.21], [2.68, 5.22, 18.14], [0.19, 9.54, 18.94], [0.19, 6.57, 18.94], [-2.69, 4.48, 31.44], [-0.9, 4.48, 29.73], [-2.69, 4.48, 27.96], [-0.9, 4.48, 26.21], [-2.69, 4.41, 24.43], [-0.85, 4.46, 22.59], [-2.69, 4.0, 20.51], [-0.9, 6.27, 31.44], [0.88, 6.27, 29.73], [-0.9, 6.27, 27.96], [0.89, 6.27, 26.21], [-0.89, 6.26, 24.42], [0.84, 6.29, 22.59], [-1.35, 6.13, 20.86], [0.88, 8.06, 31.44], [-2.69, 2.69, 29.73], [0.89, 8.06, 27.96], [-2.69, 2.69, 26.21], [0.84, 8.06, 24.36], [-2.69, 2.69, 22.61], [0.58, 8.06, 21.0], [-0.9, 2.69, 31.44], [0.88, 2.69, 29.73], [-0.9, 2.69, 27.96], [0.89, 2.69, 26.21], [-0.86, 2.69, 24.36], [1.12, 2.69, 22.59], [-0.59, 2.69, 21.0], [0.88, 4.48, 31.44], [2.67, 4.48, 29.73], [0.89, 4.48, 27.96], [2.68, 4.48, 26.21], [0.87, 4.49, 24.42], [2.68, 4.59, 22.81], [1.34, 4.63, 20.86], [2.67, 6.27, 31.44], [-0.9, 0.9, 29.73], [2.67, 6.27, 27.96], [-0.9, 0.91, 26.21], [2.68, 6.34, 24.43], [-0.85, 0.92, 22.59], [2.68, 6.76, 20.49], [0.88, 0.9, 31.44], [-2.69, 6.27, 29.73], [0.89, 0.91, 27.96], [-2.69, 6.27, 26.21], [0.87, 0.9, 24.42], [-2.69, 6.16, 22.81], [-4.03, 6.13, 20.86], [2.67, 2.69, 31.44], [-0.9, 8.06, 29.73], [2.67, 2.69, 27.96], [-0.9, 8.06, 26.21], [2.68, 2.69, 24.47], [-1.13, 8.06, 22.59], [2.68, 2.69, 19.61], [4.46, 4.48, 31.44], [-4.48, 4.48, 29.73], [4.46, 4.48, 27.96], [-4.48, 4.48, 26.21], [4.48, 4.49, 24.42], [0.84, 9.83, 22.59], [4.02, 4.63, 20.86]], "largest_force_eV_per_A": 0.027}, "notes_on_the_results": {"warnings": ["The joined cell has rearranged, moving an atom of Cu in Cu by 1.3 Å, and another search could end elsewhere.", "The crystals have begun to react or mix, and the values include that. These atoms have lost at least half of their shortest bonds to their own crystal, and are bonded to the other: 1 Cu of Cu (from Cu to Mo)."]}, "run_times": ["structure search with the learned potential PET-MAD and D3 (105 atoms): 147 s on 16 vCPUs (Intel Xeon).", "r²SCAN+rVV10 relaxation of a slab in our DFT code, 5 runs (42 to 105 atoms): 57 to 267 s each on 16 vCPUs (AMD EPYC).", "r²SCAN+rVV10 single point of a slab in our DFT code, 5 runs (42 to 105 atoms): 29 to 206 s each on 16 vCPUs (AMD EPYC, Intel Xeon)."]}